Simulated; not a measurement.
{"formula": "Hf2ZrNiIr2Al3", "space_group": "Amm2", "property": "Bader charges", "method": {"name": "r²SCAN, with Bader's analysis of the density", "program": "our DFT code", "known_error": "In our tests on over 100 crystals, our DFT code's and VASP's mean charges of an element differed by 0.01 e in the median, and by about 0.3 e at most, in perchlorates, where our DFT code's match a calculation with all the electrons."}, "notes": ["A Bader charge is not an oxidation state: in a salt it's usually smaller, and in an alloy it also counts how the atoms share the space.", "Our own script averages the atoms' charges, and gives any maximum of the density on a bond between two like atoms of a non-metal or metalloid to those atoms.", "Electrons between the atoms, as in an electride, count as an atom's unless the density has a maximum there.", "The values leave out spin–orbit coupling."], "structure": {"cell": {"a": 3.431, "b": 12.307, "c": 7.077}, "sites": [["Hf", "4d", 0, 0.2015, 0], ["Zr", "2a", 0, 0, 0.3947], ["Ni", "2a", 0, 0, 0.8001], ["Ir", "4e", 0.5, 0.1679, 0.298], ["Al", "2b", 0.5, 0, 0.0455], ["Al", "4e", 0.5, 0.1238, 0.6759]], "relaxed_in": "r²SCAN", "starting_structure": "a calculated one from the Open Quantum Materials Database"}, "values": {"mean_charges_e": {"Hf": 1.68, "Zr": 1.64, "Ni": -3.08, "Ir": -3.06, "Al": 1.4}, "mean_basin_volumes_Å3": {"Hf": 13.4, "Zr": 13.4, "Ni": 25.0, "Ir": 28.6, "Al": 9.0}}, "ground_state": {"method": "r²SCAN", "program": "our DFT code", "energy_above_hull_meV_per_atom": 9, "magnetic_order": "none"}, "run_times": {"this_property": ["Our DFT code, r²SCAN single point with Bader charges (9 atoms, 600 k-points): 68 s on 4 vCPUs (AMD EPYC)."]}}